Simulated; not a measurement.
{"formula": "Ta4C2AsP", "space_group": "P-6m2", "property": "electric field gradients and quadrupole couplings", "method": {"name": "r²SCAN", "program": "dft", "known_error": "In our tests on 74 crystals, 83 quadrupole couplings of various elements lay typically 10% from the measured ones, and within 25% four times in five, though small ones can be far off."}, "notes": ["The gradients are for atoms at rest. Vzz is the tensor's principal value of largest size. A coupling is the size of eQVzz/h, for the isotope's tabulated quadrupole moment Q (Stone, IAEA, INDC(NDS)-0833, 2021). A site's number counts its element's sites in the structure's order.", "Spin–orbit coupling is left out, which can move the gradients at and beside Ta. In our tests it moved some heavy elements' by next to nothing, and Bi's in Bi₂Se₃ by over half."], "caution": "Some of these results are doubtful; see the notes after them.", "values": {"sites": {"Ta1": {"Vzz_1e21_V_per_m2": -1.37, "asymmetry": 0.0, "isotope": "181Ta", "quadrupole_coupling_size_MHz": 105, "highest_NQR_line_MHz": 22.6}, "Ta2": {"Vzz_1e21_V_per_m2": 3.18, "asymmetry": 0.0, "isotope": "181Ta", "quadrupole_coupling_size_MHz": 244, "highest_NQR_line_MHz": 52.3}, "C": {"Vzz_1e21_V_per_m2": 0.22, "asymmetry": 0.0}, "As": {"Vzz_1e21_V_per_m2": -1.68, "asymmetry": 0.0, "Vzz_axis": "along c", "isotope": "75As", "quadrupole_coupling_size_MHz": 12.6, "highest_NQR_line_MHz": 6.3}, "P": {"Vzz_1e21_V_per_m2": -0.59, "asymmetry": 0.0}}}, "structure": {"cell": {"a": 3.312, "c": 11.646}, "sites": [["Ta", "2g", 0, 0, 0.3525], ["Ta", "2h", "1/3", "2/3", 0.1592], ["C", "2i", "2/3", "1/3", 0.254], ["As", "1a", 0, 0, 0], ["P", "1d", "1/3", "2/3", 0.5]], "relaxed_in": "r²SCAN", "starting_structure": "a calculated one from the Open Quantum Materials Database"}, "ground_state": {"method": "r²SCAN", "program": "dft", "energy_above_hull_meV_per_atom": 14, "magnetic_order": "none"}, "notes_on_the_results": {"notes": ["By Löwdin's projections, As's p orbital along the axis of Vzz holds 1.29 electrons, and the two across it 1.24 each on average. These counts move charge from anions to cations, so they compare only between sites with like neighbours, and to about 0.03 electron. In our tests an imbalance of under 0.2 electron followed the gradient poorly.", "At Ta1, Ta2, C and P, a coarser mesh of k-points may change the gradient by up to a quarter, or by 0.04 × 10²¹ V/m² where it is small."]}, "run_times": {"this_property": ["r²SCAN single point with electric field gradients (8 atoms, 4,375 k-points): 17 s on 16 vCPUs (AMD EPYC).", "r²SCAN single point with electric field gradients (8 atoms, 2,166 k-points): 32 s on 4 vCPUs (AMD EPYC).", "r²SCAN single point (8 atoms, 1,125 k-points): 21 s on 4 vCPUs (AMD EPYC).", "Together these used 8.1 vCPU-minutes."]}}